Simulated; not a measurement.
{"formula": "Tl2Ge2O7", "space_group": "Fd-3m", "property": "effective masses", "method": {"name": "r²SCAN without spin–orbit coupling or phonons, as the bare bands' conductivity masses, averaged over each edge's carriers at 300 K", "program": "The DFT code and BoltzTraP2 26.3.1"}, "notes": ["The distance to the next band is the least at one k-point, among the states within 0.1 eV of the edge."], "caution": "Some of these results are doubtful; see the notes after them.", "values": {"electron_mass_mₑ": 0.14, "electron_density_of_states_mass_mₑ": 0.13, "effective_density_of_conduction_states_at_300_K_per_cm3": 1.2e+18, "conduction_bottom_at": "Γ", "distance_to_the_next_conduction_band_eV": 3.04, "hole_mass_mₑ": 7.1, "hole_density_of_states_mass_mₑ": 16, "effective_density_of_valence_states_at_300_K_per_cm3": 1.7e+21, "valence_top_at": "X", "distance_to_the_next_valence_band_eV": 0.0}, "structure": {"origin_choice": 2, "cell": {"a": 9.916}, "sites": [["Tl", "16c", 0, 0, 0], ["Ge", "16d", 0.5, 0.5, 0.5], ["O", "8a", 0.125, 0.125, 0.125], ["O", "48f", 0.4258, 0.125, 0.125]], "relaxed_in": "r²SCAN", "starting_structure": "a calculated one from the Materials Project"}, "ground_state": {"method": "r²SCAN", "program": "dft", "energy_above_hull_meV_per_atom": 0, "magnetic_order": "none"}, "notes_on_the_results": {"notes": ["Two bands meet at the valence top, to within 5 meV.", "The gap of these bands, 0.36 eV, is well under HSE06's with spin–orbit coupling, 1.34, so a light band's mass is probably too light.", "The remaining notes are on the crystal's structure and ground state.", "Learned potentials relaxed some other structures of this formula and put them higher, and DFT didn't calculate them, so one may still be lower.", "In r²SCAN, a gap as narrow as this crystal's is often half the real one, or less."], "on_the_method": {"known_error": "We have no test on bands as narrow as its holes', whose masses depend strongly on the functional, and whose real carriers often hop as small polarons."}}, "run_times": {"this_property": ["r²SCAN single point with band energies, 2 runs (22 atoms, 5×5×5 k-mesh): 9 s (bands at 16 k-points) and 13 s (bands at 1 k-point) on 4 vCPUs.", "r²SCAN single point with band energies, 5 runs (22 atoms, 5×5×5 k-mesh): from 9 s (bands at 39 k-points) to 26 s (bands at 320 k-points) on 16 vCPUs, summing to 1.7 min.", "BoltzTraP2, band interpolation and Boltzmann transport (22 atoms, 6 bands, 209 irreducible k-points): 7 s on 4 vCPUs (AMD EPYC).", "Together these used 29 vCPU-minutes."]}}